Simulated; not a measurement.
{"property": "how strain changes a hop's barrier", "host": "zinc-blende InP", "formula": "InP", "defect": "Se on a site of P paired with a vacancy of P", "symbol": "Se_P–v_P", "method": "Plane-wave PAW DFT, in a supercell of 256 sites with one k-point away from Γ, Gaussian smearing of 0.01 eV and no symmetry, at 0 K and without vibrations, dispersion or spin–orbit coupling. The starts are the lowest form and the highest saddle of the lowest path for long-range travel that a search with elastic bands had found in r²SCAN, without strain and with an older build. That path keeps the vacancy within 5.8 Å of the guest. r²SCAN relaxed the atoms to 0.005 eV/Å without strain, and to 0.01 at each strain of the series. The saddle, to twice those forces, came from a minimum-mode search that tested its curvature and order once but not its ends, and was mostly followed by relaxations across that mode and our own Newton steps along it. HSE06 and PBEsol each moved the atoms again, without strain. Each method has its own lattice and elastic constants, and its cutoff's middle is 450 eV in r²SCAN, 390 eV in HSE06 and 390 eV in PBEsol. Each relaxed cell was searched for lower electronic states. A strained one starts from the unstrained structure and magnetic order, so another form may come lower under strain. Dipoles come from the stress less the perfect supercell's, averaged over the defect's own symmetry. Charged formation energies have Kumagai and Oba's correction, with r²SCAN's static permittivity and its slope in the strain. Their dipoles take the band edge's own slope, in place of the program's estimated offset. A barrier is a plain difference of energies.", "known_error": "This kind missed its check against measurements. The main methods missed five measured migration volumes, all small, by 93% of their mean size on average. Only one was in a host with a gap, germanium, where r²SCAN has the right sign but over twice the size. No saddle's anisotropy was checked. A migration volume can depend on the supercell's size, mostly in oxides and Ge. In r²SCAN a larger supercell changed 13 of 77 migration volumes by over 10% and 0.5 Å³, with a median of 19% among those. Ten of them were among the 32 in oxides, and two among the five in Ge.", "definitions": "Strain and stress are positive in tension. The conventional cell's a lies along x and its b in the plane of x and y, and tensors are listed as xx, yy, zz, yz, xz and xy. The elastic dipole is minus the formation energy's slope in the strain, with the atoms' chemical potentials fixed. The relaxation volume is that energy's slope in the pressure, where 1 Å³ is 6.24 meV/GPa. It's the crystal's change of volume at a fixed number of sites. An atom's listed neighbours are only its nearest, and may leave out bonds that are over about a tenth longer. So these volumes and the series leave out the new site that a vacancy's atom may take elsewhere, which its formation volume and enthalpy would include. A charged defect's values depend on where its electrons go, and have the Fermi level tied to the valence band's top unless they name the conduction band. Where a strain splits either edge, dipoles and slopes take its mean. The barrier is the saddle's energy over the lowest form's, which needn't lie beside it, and leaves out the defect's formation. The migration dipole is the saddle's less the mean over the lowest form's orientations, and a positive migration volume means that pressure raises the barrier. Under biaxial strain the crystal is a film on the named plane with a free face, and under uniaxial stress a bar along the named direction with free sides, both by linear elasticity. Slopes are for the printed orientation under each equivalent plane or direction. The series takes at each sign the one that lowers the energy most, as if the defect could turn, and does so for the form and the saddle separately, so it gives the easiest copy of this hop, which needn't be enough for long-range travel. The barrier's slopes hold only while a strain splits the lowest form's orientations by less than kT.", "notes": ["The guest and the vacancy have formal charges of one sign, so the pair may not stay together.", "Another saddle on the path lay within 0.15 eV of this one, and could become the highest under strain.", "At the charge +2: In the search this pair lay above its separated parts at every Fermi level, so it isn't bound, and would last only while they can't move.", "This charge needn't be the stable one at a given Fermi level."], "host_crystal": {"space_group": "F-43m", "a_b_c_Å": {"r²SCAN": [5.907, 5.907, 5.907], "HSE06": [5.902, 5.902, 5.902], "PBEsol": [5.878, 5.878, 5.878]}, "volume_per_atom_Å3": {"r²SCAN": 25.76, "HSE06": 25.7, "PBEsol": 25.39}, "bulk_modulus_GPa": {"r²SCAN": 68, "HSE06": 69, "PBEsol": 67}, "elastic_constants_in_r²SCAN_GPa": {"C11": 98, "C12": 53, "C44": 46}, "band_gap_eV": {"r²SCAN": 1.03, "HSE06": 1.36, "PBEsol": 0.57}, "gap_under_pressure_meV_per_GPa": {"r²SCAN": 85.5, "HSE06": 88.5, "PBEsol": 80.2}}, "lowest_form": {"charge": 2, "net_spin_μB": 0, "structure_in_r²SCAN": {"point_group_within_0.04_Å": "1", "in_words": "One Se has 4 In at 2.70 to 2.82 Å, and lies on a site of P, which in the perfect crystal has 4 neighbours at a mean 2.56 Å. A site of P, which in the perfect crystal has 4 neighbours at a mean 2.56 Å, is empty, with 1 In at 1.94 Å, 1 In at 2.32 Å and 2 In at 2.91 to 2.95 Å from its middle. The host's other largest moves are In by 0.64 Å, In by 0.39 Å and In by 0.35 Å.", "nearest_atoms_Å": ["Se -1.45 -1.46 0.01", "In 0.46 0.27 1.17", "In 2.74 0.00 -1.27", "In -3.09 0.04 -1.54", "In 0.03 -3.09 -1.57", "In -3.06 -3.06 1.55", "In -0.24 3.14 -1.68", "In 3.16 3.15 1.70"]}, "Bader_charges_and_volumes_in_r²SCAN": "Se -0.88 e and 34.1 Å³; the perfect host's In +0.98 e and 21.6 Å³; the perfect host's P -0.98 e and 30.0 Å³", "elastic_dipole_eV": {"r²SCAN": [0.2, 2.4, -0.4, 0.3, 3.8, 0.4], "HSE06": [0.6, 2.9, 0.0, 0.2, 4.0, 0.4], "PBEsol": [-0.4, 1.1, -1.1, 0.5, 3.0, 0.4]}, "relaxation_volume_Å3": {"r²SCAN": 1.6, "HSE06": 2.6, "PBEsol": -0.4}, "relaxation_volume_with_the_Fermi_level_at_the_conduction_band_Å3": {"r²SCAN": 29.0, "HSE06": 31.0, "PBEsol": 25.3}}, "saddle": {"charge": 2, "net_spin_μB": 0, "structure_in_r²SCAN": {"point_group_within_0.04_Å": "1", "in_words": "One Se has 4 In at 2.72 to 2.74 Å, and lies on a site of P, which in the perfect crystal has 4 neighbours at a mean 2.56 Å. One P lies between the sites, with 1 In at 2.43 Å and 2 In at 2.61 to 2.63 Å. A site of P, which in the perfect crystal has 4 neighbours at a mean 2.56 Å, is empty, with 2 In at 2.34 to 2.49 Å, 1 In at 3.02 Å and 1 In at 3.63 Å from its middle. A site of P, which in the perfect crystal has 4 neighbours at a mean 2.56 Å, is empty, with 1 In at 2.15 Å and 3 In at 2.55 to 2.64 Å from its middle. The host's other largest moves are In by 1.11 Å, In by 0.46 Å and In by 0.39 Å.", "nearest_atoms_Å": ["P 1.17 -0.02 0.70", "Se -2.42 -1.01 -1.19", "In -1.23 -0.10 1.08", "In 2.19 0.64 -2.35", "In 2.24 3.26 0.18", "In -1.00 -2.33 3.12", "In 2.19 0.62 3.05", "In 2.22 -2.33 0.12", "In -4.02 -2.60 0.33", "In -3.97 0.60 -2.77", "In -0.75 -2.50 -2.77", "In -1.12 3.74 -2.96"]}, "Bader_charges_and_volumes_in_r²SCAN": "Se -0.89 e and 34.8 Å³; P -0.84 e and 30.6 Å³", "elastic_dipole_eV": {"r²SCAN": [12.5, 0.5, 0.4, -0.5, -3.8, 3.0], "HSE06": [12.9, 0.9, 0.7, -0.5, -3.5, 2.6], "PBEsol": [10.8, -0.5, -0.5, -0.7, -3.3, 2.5]}, "relaxation_volume_Å3": {"r²SCAN": 10.5, "HSE06": 11.2, "PBEsol": 7.8}, "relaxation_volume_with_the_Fermi_level_at_the_conduction_band_Å3": {"r²SCAN": 37.9, "HSE06": 39.6, "PBEsol": 33.5}}, "hop": {"largest_moves_between_its_ends": "P by (-0.1, 2.8, -2.7) Å and In by (-0.2, -0.6, 0.8) Å", "barrier_eV": {"r²SCAN": 2.33, "HSE06": 2.41, "PBEsol": 2.06}, "migration_dipole_eV": {"r²SCAN": [11.9, -0.2, -0.3, -0.5, -3.8, 3.0], "HSE06": [11.8, -0.2, -0.4, -0.5, -3.5, 2.6], "PBEsol": [10.9, -0.4, -0.3, -0.7, -3.3, 2.5]}, "migration_volume_Å3": {"r²SCAN": 8.9, "HSE06": 8.6, "PBEsol": 8.2}, "slopes_of_the_barrier": {"meV_per_%_of_biaxial_strain": {"(0 0 1)": {"r²SCAN": -120, "HSE06": -120, "PBEsol": -109}, "(0 1 0)": {"r²SCAN": -118, "HSE06": -116, "PBEsol": -110}, "(1 0 0)": {"r²SCAN": 135, "HSE06": 133, "PBEsol": 129}}, "meV_per_%_of_strain_under_uniaxial_stress": {"[1 1 0]": {"r²SCAN": -89, "HSE06": -86, "PBEsol": -80}, "[1 -1 0]": {"r²SCAN": -30, "HSE06": -33, "PBEsol": -28}, "[1 0 -1]": {"r²SCAN": -96, "HSE06": -92, "PBEsol": -88}, "[0 1 1]": {"r²SCAN": 72, "HSE06": 71, "PBEsol": 71}, "[0 1 -1]": {"r²SCAN": 62, "HSE06": 60, "PBEsol": 56}, "[1 0 1]": {"r²SCAN": -21, "HSE06": -22, "PBEsol": -21}}}, "classical_rates_with_an_assumed_prefactor_of_1e13_per_s": {"at_400_°C": {"log10_of_hops_per_s": {"r²SCAN": -4.5, "HSE06": -5.0, "PBEsol": -2.4}, "factor_at_1_GPa_of_pressure": {"r²SCAN": 0.39, "HSE06": 0.4, "PBEsol": 0.41}, "range_of_the_methods_in_decades": 2.6}}}, "agreement_of_the_methods": "Each of the defect's volumes and slopes has 3 methods. Of the 14 that aren't close to zero, they differ on the sign of 1 (the volume of the lowest form), and their range is a median 9% of the largest size.", "series_in_r²SCAN": {"hydrostatic_pressure": {"volume_change_%": [-1.5, 0.0, 1.5], "pressure_GPa": [1.06, 0.0, -0.99], "lowest_form": {"mean_distance_from_Se_to_its_4_nearest_In_Å": [2.73, 2.744, 2.757], "mean_distance_from_an_empty_site_of_P_to_its_neighbours_Å": [2.479, 2.53, 2.578]}, "saddle": {"mean_distance_from_Se_to_its_4_nearest_In_Å": [2.711, 2.726, 2.741], "mean_distance_from_an_empty_site_of_P_to_its_neighbours_less_any_that_has_left_its_site_Å": [2.643, 2.676, 2.709]}, "barrier_eV": [2.386, 2.331, 2.272]}, "biaxial_strain_on_(0 0 1)_unless_another_is_named": {"strain_%": [-2.0, -1.0, 0.0, 1.0, 2.0], "stress_GPa": [-1.98, -0.96, 0.0, 0.9, 1.75], "volume_change_per_unit_strain": 0.91, "lowest_form": {"plane": ["(0 1 0)", "(0 1 0)", null, "(0 0 1)", "(0 0 1)"], "mean_distance_from_Se_to_its_4_nearest_In_Å": [2.725, 2.734, 2.744, 2.752, 2.759], "mean_distance_from_an_empty_site_of_P_to_its_neighbours_Å": [2.497, 2.511, 2.53, 2.562, 2.592]}, "saddle": {"plane": ["(1 0 0)", "(1 0 0)", null, "(0 0 1)", "(0 0 1)"], "mean_distance_from_Se_to_its_4_nearest_In_Å": [2.706, 2.716, 2.726, 2.732, 2.738], "mean_distance_from_an_empty_site_of_P_to_its_neighbours_less_any_that_has_left_its_site_Å": [2.632, 2.653, 2.676, 2.694, 2.71]}, "barrier_eV": [2.103, 2.223, 2.331, 2.227, 2.116]}, "uniaxial_stress_along_[1 1 0]_unless_another_is_named": {"strain_%": [-1.0, 0.0, 1.0], "stress_GPa": [-0.94, 0.0, 0.91], "volume_change_per_unit_strain": 0.45, "lowest_form": {"direction": ["[1 0 -1]", null, "[1 0 1]"], "mean_distance_from_Se_to_its_4_nearest_In_Å": [2.738, 2.744, 2.749], "mean_distance_from_an_empty_site_of_P_to_its_neighbours_Å": [2.532, 2.53, 2.546]}, "saddle": {"direction": ["[0 1 1]", null, "[1 0 -1]"], "mean_distance_from_Se_to_its_4_nearest_In_Å": [2.721, 2.726, 2.733], "mean_distance_from_an_empty_site_of_P_to_its_neighbours_less_any_that_has_left_its_site_Å": [2.667, 2.676, 2.684]}, "barrier_eV": [2.311, 2.331, 2.253]}}, "run_times": ["r²SCAN relaxation and search for lower states of the perfect supercell, in the DFT code (256 atoms): 167 s on 32 vCPUs (AMD EPYC).", "r²SCAN relaxation and search for lower states, in the DFT code (255 atoms): 387 s on 32 vCPUs (AMD EPYC 9755).", "r²SCAN relaxations and searches for lower states under strain of the perfect supercell, in the DFT code, 7 runs (256 atoms): 262 to 556 s each on 32 vCPUs (AMD EPYC).", "r²SCAN relaxations and searches for lower states under strain, in the DFT code (255 atoms): 2,986 s on 32 vCPUs (AMD EPYC 9755).", "r²SCAN saddle search and search for lower states, in the DFT code (255 atoms): 2,532 s on 32 vCPUs (AMD EPYC 9755).", "r²SCAN saddle searches and searches for lower states under strain, in the DFT code (255 atoms): 6,735 s on 32 vCPUs (AMD EPYC 9755).", "HSE06 relaxation and search for lower states of the perfect supercell, in the DFT code (256 atoms): 72 s on one H200.", "HSE06 relaxation and search for lower states, in the DFT code (255 atoms): 80 s on one H100.", "HSE06 saddle search and search for lower states, in the DFT code (255 atoms): 585 s on one H100.", "PBEsol relaxation and search for lower states of the perfect supercell, in the DFT code (256 atoms): 129 s on 32 vCPUs (AMD EPYC).", "PBEsol relaxation and search for lower states, in the DFT code (255 atoms): 251 s on 32 vCPUs (Intel Xeon 6975P-C).", "PBEsol saddle search and search for lower states, in the DFT code (255 atoms): 401 s on 32 vCPUs (Intel Xeon 6975P-C)."]}